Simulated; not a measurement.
{"formula": "La2NiBeI", "space_group": "P-6m2", "property": "magnetic ground state among collinear orders", "method": {"name": "r²SCAN+rVV10", "program": "dft", "known_error": "On metals of V to Ni other than oxides and halides in our tests, it told rightly whether a magnet has a net moment or is an antiferromagnet in 82 of 96, made strong magnets' net moments 14% too large on average, and gave moments to 13 of 22 that have no magnetic order. Its competing phases and elements may have used any of our builds. Put on one zero, their energies agreed within 0.13 meV per atom in nine of ten, but about one magnetic run in fifty ended in another state."}, "notes": ["The moments are spins alone, and a site's is that within a sphere whose radius is about 0.4 of its atom's shortest bond.", "The values with spin–orbit coupling rest on a further run, with no atom moved and the spins started along c. All the others leave it out."], "caution": "Some of these results are doubtful; see the notes after them.", "values": {"magnetic_order": "ferromagnetic", "kind_of_order_is_decided_in_this_method": false, "net_moment_μB_per_formula_unit": 0.1, "magnetisation_T": 0.009, "site_moments_μB": {"Ni": 0.08}, "spin_polarisation_at_fermi_level_percent": -6, "with_spin_orbit": {"net_spin_moment_μB_per_formula_unit": 0.06}, "without_it_on_the_same_k_points": {"net_spin_moment_μB_per_formula_unit": 0.06}, "list_of_orders": [{"order": "parallel spins", "energy_meV_per_magnetic_atom": 0}, {"order": "no moments", "energy_meV_per_magnetic_atom": 2.8}]}, "structure": {"cell": {"a": 4.087, "c": 8.792}, "sites": [["La", "2g", 0, 0, 0.2068], ["Ni", "1c", "1/3", "2/3", 0], ["Be", "1e", "2/3", "1/3", 0], ["I", "1d", "1/3", "2/3", 0.5]], "relaxed_in": "r²SCAN+rVV10", "starting_structure": "a calculated one, made by putting other elements into a structure from the Materials Project or the Crystallography Open Database and relaxing it with the learned potential PET-OMat"}, "ground_state": {"method": "r²SCAN+rVV10", "program": "dft", "energy_above_hull_meV_per_atom": 0}, "notes_on_the_results": {"notes": ["By their coarse meshes of k-points, the list's energies can be several meV off.", "The polarisation is averaged over about 0.1 eV, and is negative since it favours the minority spin.", "The magnetic order is undecided, since a rougher run with opposed spins, which are slight within the atomic spheres, ended near or below parallel spins and wasn't followed up. The values are for the lowest of the other states. DFT often gives a metal weak moments that the real one lacks, so this one's may not be real.", "No state is clearly lower than this one, of those found from seven collinear starts. The list's distances and energies, per Ni, are from rougher runs with fewer k-points, on the structure relaxed from parallel spins. With the two compared states relaxed and with the full k-points, the best other state lies 7.2 meV per Ni higher. One rougher run, whose opposed spins are slight within the atomic spheres, ended 0.6 meV per Ni below parallel spins, and isn't counted among the other states. So parallel spins may lead by less or not at all."]}}